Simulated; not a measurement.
{"formula": "RbMgIn2Cl5", "space_group": "Immm", "property": "refractive index and optical absorption", "method": {"name": "r²SCAN+rVV10 by independent particles, moved to HSE06's gap, without excitons, local fields, phonons or spin–orbit coupling", "program": "dft", "known_error": "In our tests on 54 crystals with direct gaps over 1.2 eV, it missed the refractive index measured below the gap by 3% on average, while Abbe numbers were about a quarter too high, and absorption near the edge was often only half the measured."}, "notes": ["The onsets share the error of HSE06's gap. In our tests on 31 oxides and halides of Zn, Cd, Ga, In, Ge, Sn or Sb, HSE06's gap was nearly always narrower than the measured one, by 0.55 eV on average.", "Coordinates of k are in the reciprocal axes of the conventional cell.", "The remaining notes are on the crystal's structure and ground state.", "The gap of a halide in r²SCAN+rVV10 is typically 25 to 35% too narrow, by our tests."], "structure": {"cell": {"a": 4.832, "b": 7.206, "c": 15.047}, "sites": [["Rb", "2a", 0, 0, 0], ["Mg", "2c", 0.5, 0.5, 0], ["In", "4j", 0.5, 0, 0.2952], ["Cl", "2d", 0.5, 0, 0.5], ["Cl", "8l", 0, 0.2438, 0.3813]], "relaxed_in": "r²SCAN+rVV10", "starting_structure": "a calculated one from the Alexandria database"}, "values": {"refractive_index_at_long_wavelengths": 1.89, "electronic_permittivity": 3.58, "refractive_index_at_589_nm": 1.96, "refractive_index_at_589_nm_by_polarisation": {"along a": 1.95, "along b": 1.92, "along c": 2.0}, "birefringence_at_long_wavelengths": 0.068, "birefringence_at_589_nm": 0.076, "abbe_number": 19, "onset_of_direct_absorption_at_1_per_μm_eV": 3.97, "onset_above_band_gap_eV": 0.03, "onset_of_direct_absorption_at_10_per_μm_eV": 4.54, "direct_absorption_at_589_nm_per_μm": 0, "efficiency_of_an_ideal_solar_cell_0.5_μm_thick_by_direct_absorption_percent": 0.0}, "ground_state": {"method": "r²SCAN+rVV10", "program": "dft", "energy_above_hull_meV_per_atom": 62, "magnetic_order": "none"}, "notes_on_the_results": {"notes": ["Every transition is moved up by 0.59 eV, which makes the least direct gap 3.95 eV, as in HSE06. That is also its band gap, to within 0.02 eV.", "The transition across r²SCAN+rVV10's least direct gap, at a point near k = (0, 0.24, 1), is weak: its Kane energy 2|p|²/m is 0.69 eV, as a mean over polarisations (0.00 along a, 0.00 along b and 2.1 along c). The first transition at that point whose mean Kane energy is 1 eV or more lies 0.70 eV higher.", "Some polarisation reaches 1 per μm at 3.95 eV, and at 4.50 eV all of them do, a spread of 0.55 eV. By axis, it is first reached at 4.50 eV along a, 4.24 eV along b and 3.95 eV along c.", "Up to 11 eV, the mean ε₂, smoothed by 0.1 eV, has peaks of 4.1 at 4.7 eV and 6.2 at 5.9 eV."]}, "run_times": {"this_property": ["HSE06 single point with band energies (9 atoms, 32 k-points, bands at 5 k-points): 18 s on 16 vCPUs (Intel Xeon).", "r²SCAN+rVV10 single point with independent-particle optics (9 atoms, 64 k-points, 32-point k-mesh for the optics, 87 bands, k·p interpolation between the k-points): 64 s on 4 vCPUs (Intel Xeon).", "r²SCAN+rVV10 single point with independent-particle optics (9 atoms, 64 k-points, 1 k-point for the optics, 20 empty bands): 36 s on 4 vCPUs (Intel Xeon).", "Together these used 11 vCPU-minutes."]}}